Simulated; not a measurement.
{"formula": "C17H17FO2", "space_group": "P-1", "property": "band gap", "method": {"name": "HSE06, without phonons or spin–orbit coupling, but for the values that name the coupling", "program": "dft", "known_error": ""}, "notes": ["Coordinates of k are in the reciprocal axes of the conventional cell."], "structure": {"cell": {"a": 8.239, "b": 8.444, "c": 10.626, "alpha": 71.43, "beta": 80.55, "gamma": 66.27}, "sites": [["C", "2i", 0.0075, 0.3039, 0.166], ["C", "2i", 0.0308, 0.6093, 0.1884], ["C", "2i", 0.0736, 0.7557, 0.2], ["C", "2i", 0.1321, 0.3778, 0.8439], ["C", "2i", 0.1377, 0.5339, 0.854], ["C", "2i", 0.1243, 0.8456, 0.4315], ["C", "2i", 0.1691, 0.2959, 0.1966], ["C", "2i", 0.181, 0.4503, 0.209], ["C", "2i", 0.2255, 0.5112, 0.4939], ["C", "2i", 0.2538, 0.6737, 0.3998], ["C", "2i", 0.2617, 0.6752, 0.2507], ["C", "2i", 0.3239, 0.3493, 0.4774], ["C", "2i", 0.3406, 0.4794, 0.2353], ["C", "2i", 0.3637, 0.8286, 0.0174], ["C", "2i", 0.366, 0.79, 0.1648], ["C", "2i", 0.4484, 0.3422, 0.3574], ["C", "2i", 0.4476, 0.8472, 0.6561], ["H", "2i", -0.0064, 0.1856, 0.1566], ["H", "2i", -0.0133, 0.8653, 0.4232], ["H", "2i", 0.1268, 0.5301, 0.5746], ["H", "2i", 0.1472, 0.9648, 0.3674], ["H", "2i", 0.1401, 0.8355, 0.5342], ["H", "2i", 0.248, 0.2536, 0.8583], ["H", "2i", 0.242, 0.9445, 0.9824], ["H", "2i", 0.2823, 0.1699, 0.2085], ["H", "2i", 0.3128, 0.2266, 0.5448], ["H", "2i", 0.3583, 0.718, -0.0115], ["H", "2i", 0.3884, 0.6624, 0.4119], ["H", "2i", 0.3623, 0.926, 0.5716], ["H", "2i", 0.3623, 0.8472, 0.7464], ["H", "2i", 0.4309, 0.474, 0.1477], ["H", "2i", 0.4766, 0.8633, 0.9683], ["H", "2i", 0.467, 0.0818, 0.3444], ["H", "2i", 0.4539, 0.603, 0.6349], ["O", "2i", 0.0216, 0.085, 0.8266], ["O", "2i", 0.4418, 0.8518, 0.2139], ["F", "2i", 0.2917, 0.5298, 0.8869]], "relaxed_in": "r²SCAN+rVV10", "starting_structure": "a measured one from the Crystallography Open Database"}, "values": {"band_gap_eV": 3.62, "gap_type": "indirect, but nearly direct", "valence_top_at": "zone-boundary point k = (0.5, 0, 0.5)", "conduction_bottom_at": "zone-boundary point k = (0.5, 0.5, 0)", "least_direct_gap_eV": 3.64, "least_direct_gap_at": "zone-boundary point k = (0.5, 0.5, 0)", "band_gap_with_spin_orbit_eV": 3.62}, "ground_state": {"method": "r²SCAN+rVV10", "program": "dft", "energy_above_hull_meV_per_atom": 188, "band_gap_eV": 2.74, "magnetic_order": "none"}, "notes_on_the_results": {"notes": ["Spin–orbit coupling doesn't change the gap in r²SCAN on this structure, and so is taken not to change HSE06's.", "The remaining notes are on the crystal's structure and ground state.", "Its volume ends 7% smaller than in the measured structure from which it began. The calculation leaves out thermal and zero-point expansion."]}, "run_times": {"this_property": ["HSE06 single point with band energies (74 atoms, 18 k-points, bands at 8 k-points): 27 s on 32 vCPUs (AMD EPYC).", "r²SCAN single point, 2 runs (74 atoms): 7 s (18 k-points) and 17 s (75 k-points) on 16 vCPUs (AMD EPYC).", "r²SCAN single point with band energies, 3 runs (74 atoms, 18 k-points): from 14 s (bands at 66 k-points) to 47 s (bands at 45 k-points) on 16 vCPUs, summing to 81 s.", "r²SCAN+SOC single point with band energies (74 atoms, 18 k-points, with a search for the band edges over many further k-points): 19 s on 16 vCPUs (AMD EPYC).", "Together these used 47 vCPU-minutes.", "Of these, the runs added for a study of the band edges with spin–orbit coupling (methods run: r²SCAN, r²SCAN+SOC) used 33 vCPU-minutes.", "A calculation may also rest on runs that weren't added for it."]}}